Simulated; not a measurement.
{"formula": "HoY2N3", "space_group": "P-3m1", "property": "band gap", "method": {"name": "HSE06, without phonons or spin–orbit coupling", "program": "our DFT code", "known_error": "In our tests on six semiconductors with 4f electrons in the core, HSE06's gap was narrower than the measured one, mostly an edge of absorption, by 0.35 eV on average and by up to 0.6."}, "notes": ["Real 4f levels can lie within the gap, and absorb light below it.", "The remaining notes are on the crystal's structure and ground state.", "Ho is calculated as trivalent, with its 4f electrons held in the core, so their moment and levels are left out. Its PAW file is pslibrary's, regenerated with an added f projector that was set by agreement with VASP."], "structure": {"cell": {"a": 3.451, "c": 8.454}, "sites": [["Ho", "1a", 0, 0, 0], ["Y", "2d", "1/3", "2/3", 0.3326], ["N", "1b", 0, 0, 0.5], ["N", "2d", "1/3", "2/3", 0.835]], "relaxed_in": "r²SCAN", "starting_structure": "a calculated one from the Open Quantum Materials Database"}, "values": {"band_gap_eV": 1.03, "gap_type": "indirect", "valence_top_at": "Γ", "conduction_bottom_at": "M", "least_direct_gap_eV": 1.49, "least_direct_gap_at": "M"}, "ground_state": {"method": "r²SCAN", "program": "our DFT code", "energy_above_hull_meV_per_atom": 1, "band_gap_eV": 0.53, "magnetic_order_without_4f_moments": "none"}, "run_times": {"this_property": ["Our DFT code, HSE06 single point with band energies (6 atoms, 243 k-points, bands at 2 k-points): 44 s on 16 vCPUs (Intel Xeon)."]}}